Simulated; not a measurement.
{"formula": "Y2TeSe2", "space_group": "Immm", "property": "band gap under pressure", "method": {"name": "r²SCAN+rVV10, from cells of slightly less and more volume with the shape and atoms relaxed, at 0 K", "program": "dft", "known_error": "In our tests of r²SCAN on nine mostly stiff crystals without moments, the gap's dE/d ln V was on average 1.0 eV from the measured one and its dE/dP 7 meV per GPa, though a soft crystal's error per GPa can be many times that."}, "notes": ["The slopes leave out spin–orbit coupling, which can change them.", "The remaining notes are on the crystal's structure and ground state.", "The gap in r²SCAN+rVV10 is typically 20 to 30% too narrow, by our tests.", "With spin–orbit coupling a gap in r²SCAN+rVV10 is usually too narrow, so it needn't be nearer the real one than the gap without."], "structure": {"cell": {"a": 4.225, "b": 5.631, "c": 13.301}, "sites": [["Y", "4i", 0, 0, 0.1658], ["Te", "2b", 0, 0.5, 0.5], ["Se", "4j", 0.5, 0, 0.3096]], "relaxed_in": "r²SCAN+rVV10", "starting_structure": "a calculated one, made by putting other elements into a structure from the Materials Project or the Crystallography Open Database and relaxing it with the learned potential PET-OMat"}, "values": {"gap_slope_with_pressure_meV_per_GPa": -108, "gap_slope_with_log_volume_eV": 4.4, "least_direct_gap_slope_with_log_volume_eV": 2.24, "hydrostatic_bulk_modulus_GPa": 40.8}, "ground_state": {"method": "r²SCAN+rVV10", "program": "dft", "energy_above_hull_meV_per_atom": 14, "band_gap_eV": 1.74, "band_gap_with_spin_orbit_eV": 1.59, "magnetic_order": "none"}, "notes_on_the_results": {"notes": ["With 2% less and more volume (steps of 0.02 in ln V), and the shape and atoms relaxed, the pressure changes by +0.84 and −0.80 GPa, which is a bulk modulus of 40.8 GPa. Each 1% of volume changes a by 0.27%, b by 0.14% and c by 0.59%.", "The r²SCAN+rVV10 gap changes by −92 meV when squeezed and by +84 meV when stretched, so dE/d ln V is 4.40 eV and dE/dP is −107.9 meV per GPa.", "The least direct gap changes by −44 meV when squeezed and by +45 meV when stretched, so its dE/d ln V is 2.24 eV and its dE/dP is −54.8 meV per GPa."]}, "run_times": {"this_property": ["r²SCAN+rVV10 relaxation in a fixed cell, 6 runs (5 atoms, 240 k-points): from 7 s (3 steps) to 13 s (4 steps) on 16 vCPUs (AMD EPYC), summing to 57 s.", "r²SCAN+rVV10 single point with band energies, 3 runs (5 atoms, 64 k-points): from 11 s (bands at 59 k-points) to 13 s (bands at 58 k-points) on 4 vCPUs (AMD EPYC), summing to 37 s.", "Together these used 18 vCPU-minutes."]}}